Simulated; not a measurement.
{"defect": "a dangling bond on Si, backed by three C", "passivant": "Cl", "place": "0.8 Å into the 4H-SiC from interface 1, the Si face, (0001), of 4H-SiC under SiO₂", "stack": "SiO₂ on the polar faces of 4H-SiC", "series": ["one dangling bond's passivants (at H183, a dangling bond on Si, backed by three C) in a stack of SiO₂ on the polar faces of 4H-SiC, by the passivant", "Cl on the dangling bonds in a stack of SiO₂ on the polar faces of 4H-SiC"], "model": "The clean cell has 282 atoms and is 11.1 × 11.1 Å in the plane. It repeats 15 Å of 4H-SiC and 11 Å of amorphous SiO₂, with no vacuum. In the plane the 4H-SiC has r²SCAN's lattice constant (a = 3.078 Å). The film is one small, fully bonded network of about 2.2 g/cm³, which stands in for the glass. Interface 1 has 11 Si–O bonds to the film, with one C adatom on three Si. Interface 2 has eight C–Si and three C–O bonds to the film. The cell is one of 48 networks that were annealed by switching bonds under a model of springs, with eight H atoms on chosen sorts of site. The learned potential PET-MAD relaxed the lowest, and r²SCAN chose among eight for a low energy, a clean gap, a small field in the channel and a usual density. The cell was aged until 47 anneals and pushes with PET-MAD proposed nothing that r²SCAN put 0.01 eV lower. r²SCAN then relaxed its atoms and its period. A real interface has many local structures, and this is only one.", "method": "Plane-wave PAW DFT in our DFT code, with waves that fade out about a cutoff of 510 eV and end at 561, the one k-point (¼, ¼, ¼) and 0.01 eV of Gaussian smearing. The meta-GGA r²SCAN and the screened hybrid HSE06 each relaxed all the atoms, at a fixed lattice. The learned potential PET-MAD, which knows no charge, relaxed 12 starts of the bare defect and 40 with the passivant, and proposed their forms. Rough neutral single points, and then the relaxed states' orbitals, suggested which charges could be stable with the Fermi level between about -1.6 and 4.7 eV on HSE06's scale below. No charge past ±4 was tried, nor past ±2 in a cell that differs from the clean one only by an O atom or an added H. r²SCAN relaxed the likeliest forms, and any that were built by rule, with the charge +1, 0 or −1 when bare and +2, +1 or 0 with the passivant. In each charge that the passivated one held, it also relaxed any new form among the lowest two that another learned potential found from those forms and 32 or more distortions. For the passivated defect that search had two rounds, whose starts and forms are counted together, repeats included. The second had more and other distortions, and handed up to twice as many forms to r²SCAN. HSE06 relaxed the lowest of them, and further starts. Each charge's lowest state was then solved again with a free spin and a search for lower electronic states. A charge counts only if it stays at the defect, and its periodic images are removed by this study's own solution of Komsa and Pasquarello's model for layered dielectrics. The single points are only of the charges that HSE06 holds. So small a cell can't show a shallow level. A layer's band edges are calculated apart, in the same functional on a k-mesh, and lined up by the potential at its inner atoms. They are the bulk material's, and lack a thin layer's confinement, though a monolayer's are those of the lone sheet. A crystal's have r²SCAN's shift from spin–orbit coupling, which nothing else has, and a glass's lie in the tails of its bands. No energy has vibrations or temperature.", "known_errors": "Against 10 measured activation energies of H₂'s reaction with dangling bonds and of the H's loss, with zero-point terms, HSE06 was 0.35 eV off on average (16% of their size). That missed our marks, but beat predicting no change between like cases. The others' mean misses were: HISS 0.36 eV (17%), r²SCAN 0.39 eV (18%). At the Si and Ge of a channel, its barriers counted from H₂ in the gas were on average 0.33 eV too low (21%), and its energies to free an H atom 0.48 eV too high (18%). Some of the measured barriers count from H₂ dissolved in the oxide, which could move that first error by 0.1 eV (6%) either way. Those are all in Si, SiGe, SiC or SiO₂, and no other material's, passivant's or step's energy was checked. r²SCAN's anharmonic X–H stretches were on average 2.6% from 12 measured ones, some of them on free surfaces. That failed our check, as it did no better between like cases than predicting no change. Against 10 measured levels of dangling bonds at Si and SiC under SiO₂, HSE06 was 0.58 eV off on average (28% of the gap). That failed our check, as it did no better between like cases than predicting no change. On Si its +1/0 levels were on average 0.31 eV too low (28%), and its 0/−1 levels 0.13 eV too high (12%). On SiC those of a C adatom over a second-layer C, which may not be the measured centre, were 2.01 eV too high (62%). On the hollow site, which was tried afterwards, its +1/0 level was 0.43 eV too low (13%), and its 0/−1 level 0.92 eV too high (28%). Against 46 measured levels of main-group defects in bulk crystals, placed in the middle of such stacks' channels, HSE06 gave a value for 43, and was 0.13 eV off on average (7% of the gap). That missed our marks, but beat predicting no change between like cases. Against 24 measured levels of transition metals placed likewise, HSE06 was 0.18 eV off on average (13% of the gap). That passed our check. Against 9 measured levels in insulators, which are less surely assigned, HSE06 gave a value for 7, and was 0.54 eV off on average (8% of the insulator's calculated gap), mostly too low. That missed our marks, but beat predicting no change between like cases. Against 36 measured valence offsets at insulators, HSE06 was 0.73 eV off on average (36% of their size), mostly too low. That missed our marks, but beat predicting no change between like cases. HSE06's isotropic hyperfine couplings were a median of 22% from 9 measured ones. That missed our marks, but beat predicting no change between like cases. This stack's HSE06 barrier for holes from 4H-SiC into amorphous SiO₂, at its (0001) face, is 0.64 eV (23%) under the median of 4 laboratories' measurements, which span 1.1 eV. This stack's HSE06 barrier for electrons from the valence edge of 4H-SiC into amorphous SiO₂, at its (0001) face, is 0.72 eV (12%) under one laboratory's measurement. A 4×4 k-mesh moved r²SCAN's formation energies of seven defects by up to 0.03 eV (about 1%) in a stack on Si that is 12 Å wide, and a Si vacancy's by 0.18 eV (about 5%) in one of 11 Å. The search for forms had one round unless the method says two, and it can miss a lower one, above all in a glass. After one round, a harder search put some charge over 0.1 eV lower in r²SCAN in 18 of 70 random defects, by 0.55 eV on average (19% of those formation energies) and up to 1.3. After two, a third round did so in 8 of 50 others, by 0.47 eV on average (23% of those formation energies) and up to 1.0. A state with fewer than two unpaired electrons had our DFT code's light search for lower electronic states, and its standard one lowered none of 180 such states. In 139 defects, VASP's r²SCAN levels on the same structures differed by 0.02 eV on average (0.8% of the first layer's HSE06 gap). In 73 cases drawn at random, a wider search from another seed found a passivated form over 0.1 eV lower in r²SCAN for 21, by up to 3.44 eV (74% of its binding energy). In 69 cases, VASP's r²SCAN binding energy on the same structures differed by 0.03 eV on average (0.5%).", "notes": ["The stack was built round an H atom at this site, so a larger passivant may have less room than one that was there as the insulator grew.", "In each charge the search preferred forms in which the passivant stays as a cap on that atom. One with other bonds can be lower.", "With the passivant: Other charges were tried only in r²SCAN, which gave none that HSE06 took up. This cell can't show a shallow level.", "With the passivant: The defect may have further levels in its own layer's wider gap, since a charge whose orbital lies in the bands of 4H-SiC can't be kept on it here."], "conventions": "Edges, levels and orbitals count from each functional's own valence edge of 4H-SiC, where that layer comes nearest to the bare defect. A built-in field makes that edge vary with depth, which moves any energy that changes the charge. A binding energy is what it takes to remove the passivant, and a reaction energy is negative where passivation gives energy off. An energy at an edge or at mid-gap has the Fermi level there in 4H-SiC, and each defect in its lowest held charge. Atoms keep their numbers in the clean stack, added ones follow those, and z runs across the layers. Each near atom is at its periodic image nearest the defect, so a bond may cross the cell's edge. An IAO charge is an atom's charge in our DFT code's intrinsic atomic orbitals.", "band_edges_eV": {"HSE06": {"4H-SiC": {"valence": 0.0, "conduction": 3.13}, "amorphous SiO₂": {"valence": -2.17, "conduction": 5.3}}, "HISS": {"4H-SiC": {"valence": 0.0, "conduction": 3.67}, "amorphous SiO₂": {"valence": -2.55, "conduction": 5.99}}, "TASK": {"4H-SiC": {"valence": 0.0, "conduction": 2.96}, "amorphous SiO₂": {"valence": -2.02, "conduction": 6.48}}, "r²SCAN": {"4H-SiC": {"valence": 0.0, "conduction": 2.6}, "amorphous SiO₂": {"valence": -1.76, "conduction": 4.6}}, "G₀W₀ from HSE06, in the bulk crystal, on HSE06's scale, with no like correction to the defect's levels": {"known_error": "G₀W₀'s edges aren't shown to be better than the hybrids'. It has no vertex terms or vibrations, its gap of Si is 1.41 eV, or 26% over the 1.12 measured at room temperature, and a start from r²SCAN made seven crystals' gaps 6 to 15% narrower.", "4H-SiC": {"valence": -0.68, "conduction": 3.01}}}, "binding_energy_eV": {"against a free Cl atom": {"with both in charge 0": {"HSE06": 2.85, "HISS": 2.93, "r²SCAN": 3.0}, "at the valence edge": {"HSE06": 1.13, "HISS": 0.93, "r²SCAN": 1.74}, "at mid-gap": {"HSE06": 2.7, "HISS": 2.77, "r²SCAN": 3.0}, "at the conduction edge": {"HSE06": 2.77, "HISS": 2.79, "r²SCAN": 3.0}}}, "reaction_energy_at_mid-gap_eV": {"exchanging atoms with Cl₂ molecules": {"HSE06": -1.4, "HISS": -1.56, "r²SCAN": -1.71}, "from HCl, giving off 1/2 H₂": {"HSE06": -0.42, "HISS": -0.54, "r²SCAN": -0.74}}, "effect on the gap of 4H-SiC": {"bare, it has a deep level in the gap; with the passivant, it is neutral across the gap": ["HSE06", "HISS", "r²SCAN"]}, "lowest_held_charges_as_the_Fermi_level_rises_through_that_gap": {"bare": {"HSE06": ["+1", "0", "−1"], "HISS": ["+1", "0", "−1"], "TASK": ["+1", "0"], "r²SCAN": ["+1", "0"]}, "passivated": {"HSE06": ["0"], "HISS": ["0"], "r²SCAN": ["0"]}}, "charge_transition_levels_eV": {"bare": {"+1/0": {"HSE06": 1.72, "HISS": 1.99, "TASK": 1.47, "r²SCAN": 1.26}, "0/−1": {"HSE06": 3.05, "HISS": 3.54, "TASK": 2.97, "r²SCAN": 2.67}}, "passivated": "No deep level was found."}, "agreement_of_the_functionals": {"spread_of_the_binding_energy_at_mid-gap": "0.30 eV, or 11% of HSE06's binding energy", "all_give_the_reaction_with_the_elements_one_sign": true, "all_give_one_effect_on_the_gap": true}, "bare_at_mid-gap_in_HSE06": [{"charge": "+1", "net_spin_moment_mu_B": 0, "atoms": [{"atom": "Si171", "bonds_angstrom": {"C156": 1.813, "C155": 1.817, "C153": 1.822}, "bond_angles_degrees": [116.4, 117.7, 119.1], "iao_charge": 1.18, "iao_charge_in_the_clean_stack": 0.9}], "largest_move_of_a_host_atom_angstrom": {"within 5 Å": 0.38, "beyond": 0.14}, "localised_orbitals": [{"eV": 2.19, "spin": "both", "filling": 0.0, "share_on_the_near_atoms": 0.81, "largest_shares": {"Si171": 0.39}}], "included_correction_for_periodic_images_eV": 0.1}], "passivated_in_HSE06": [{"charge": "0", "net_spin_moment_mu_B": 0, "atoms": [{"atom": "Cl283", "bonds_angstrom": {"Si171": 2.056}, "iao_charge": -0.22}, {"atom": "Si171", "bonds_angstrom": {"C156": 1.87, "C153": 1.871, "C155": 1.896, "Cl283": 2.056}, "bond_angles_degrees": [94.1, 107.6, 108.3, 113.7, 113.8, 118.9], "iao_charge": 1.07, "iao_charge_in_the_clean_stack": 0.9}], "new_bonds_angstrom": {"Si171–Cl283": 2.06}, "largest_move_of_a_host_atom_angstrom": {"within 5 Å": 0.49, "beyond": 0.18}, "included_correction_for_periodic_images_eV": 0.0, "near_atoms_angstrom": {"Cl283": [-0.29, 0.06, 0.98], "Si171": [0.29, -0.06, -0.98], "C153": [-1.4, -0.59, -1.59], "C156": [0.78, 1.66, -1.53], "C155": [1.68, -1.26, -1.46], "Si179": [-2.63, 0.69, -1.03], "O226": [1.02, -2.66, 0.84], "O241": [2.27, 1.75, 0.81], "O277": [-2.82, 0.81, 0.58], "O264": [1.77, -0.48, 2.48], "Si172": [-0.48, 2.92, -0.96], "O225": [-0.42, 3.11, 0.68], "Si168": [1.18, -2.94, -0.78], "Si220": [2.11, 1.1, 2.31], "Si174": [2.47, 2.07, -0.8], "Si211": [1.46, -2.06, 2.3], "Si138": [-1.36, -0.56, -3.47], "Si141": [0.81, 1.67, -3.42], "Si140": [1.67, -1.28, -3.39]}}], "charges_tried_and_not_held_with_the_passivant": {"r²SCAN": {"+2": "a hole lay in the stack's own filled states, wholly or in part", "+1": "a hole lay in the stack's own filled states, wholly or in part"}}, "run_times": ["r²SCAN relaxation in our DFT code, 9 runs (281 to 282 atoms): 48 to 363 s each on 16 vCPUs (AMD EPYC, Intel Xeon 6975P-C).", "search of the defect's forms with the learned potential PET-MAD, 3 runs (281 to 282 atoms): 181 to 452 s each on 16 vCPUs (AMD EPYC, Intel Xeon).", "r²SCAN single point with a search for lower states in our DFT code, 4 runs (281 to 282 atoms): 100 to 188 s each on 16 vCPUs (AMD EPYC, Intel Xeon 6975P-C).", "r²SCAN rough single points on the proposed forms in our DFT code, 3 runs (281 to 282 atoms): 63 to 144 s each on 16 vCPUs (AMD EPYC, Intel Xeon).", "r²SCAN single point with a search for lower states in our DFT code (281 atoms): 14 s on one H200.", "HSE06 relaxation in our DFT code, 4 runs (281 to 282 atoms): 184 to 417 s each on 16 vCPUs (AMD EPYC, Intel Xeon).", "HSE06 single point with a search for lower states in our DFT code, 4 runs (281 to 282 atoms): 29 to 42 s each on one H200.", "HSE06 relaxation in our DFT code (281 atoms): 15 s on one H100.", "HISS single point with a search for lower states in our DFT code, 2 runs (281 atoms): 53 to 61 s each on one H100.", "HISS single point with a search for lower states in our DFT code, 2 runs (281 to 282 atoms): 53 to 57 s each on one H200.", "TASK single point with a search for lower states in our DFT code, 3 runs (281 to 282 atoms): 84 to 191 s each on 16 vCPUs (AMD EPYC).", "TASK single point with a search for lower states in our DFT code (281 atoms): 15 s on one H200.", "relaxations with a learned potential, and not DFT, 2 runs (282 atoms): 7 s each on one shared H100.", "HSE06 single point with a search for lower states in our DFT code (282 atoms): 1,089 s on 32 vCPUs (AMD EPYC 9755).", "HISS single point with a search for lower states in our DFT code (282 atoms): 727 s on 32 vCPUs (Intel Xeon)."]}